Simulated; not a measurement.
{"formula": "Au2SnS3", "space_group": "Cmc2_1", "property": "Mössbauer parameters", "of": {"nucleus": "119Sn"}, "method": {"name": "r²SCAN+rVV10", "program": "dft", "known_error": "In our tests its isomer shifts missed 27 measured ones by 0.12 mm/s on average, and its splittings were typically a quarter off, and too large for tin(II)."}, "notes": ["The parameters are for atoms at rest. Velocities are for the γ ray of 23.87 keV. The splitting has the sign of eQVzz, for the excited level's tabulated quadrupole moment Q of −132 mb (Stone, IAEA, INDC(NDS)-0833, 2021).", "The isomer shift is against CaSnO₃ or SnO₂, from the density at the nucleus by a straight line that is fitted to the measured shifts of 27 sites. How well it ranks similar crystals hasn't been tested.", "Spin–orbit coupling is left out, which can move the gradients at and beside Au and Sn. In our tests it moved some heavy elements' by next to nothing, and Bi's in Bi₂Se₃ by over half.", "The remaining notes are on the crystal's structure and ground state.", "The gap in r²SCAN+rVV10 is typically 20 to 30% too narrow, by our tests."], "caution": "The crystal's structure or ground state is in some doubt; see the notes after the results.", "structure": {"cell": {"a": 11.494, "b": 8.135, "c": 6.391}, "sites": [["Au", "8b", 0.1495, 0.0057, 0], ["Sn", "4a", 0, 0.3532, 0.3381], ["S", "4a", 0, 0.3658, 0.7202], ["S", "8b", 0.1757, 0.2013, 0.2564]], "relaxed_in": "r²SCAN+rVV10", "starting_structure": "a calculated one from the Alexandria database"}, "values": {"sites": {"Sn": {"isomer_shift_mm_per_s": 1.47, "quadrupole_splitting_mm_per_s": -0.48, "Vzz_1e21_V_per_m2": 5.75, "asymmetry": 0.24, "Vzz_axis": "along c (towards a neighbouring S)"}}}, "ground_state": {"method": "r²SCAN+rVV10", "program": "dft", "energy_above_hull_meV_per_atom": 94, "magnetic_order": "none"}, "notes_on_the_results": {"notes": ["By Löwdin's projections, Sn's valence shell holds 1.21 s and 1.97 p electrons, of which the p orbital along the axis of Vzz holds 0.63 electrons, and the two across it 0.67 each on average. These counts move charge from anions to cations, so they compare only between sites with like neighbours, and to about 0.03 electron. In our tests an imbalance of under 0.2 electron followed the gradient poorly. In a few test crystals an s electron was worth about +3.6 mm/s of shift, and a p electron −0.4.", "The remaining notes are on the crystal's structure and ground state.", "The crystal's relaxation moved far from the starting structure.", "Learned potentials relaxed some other structures of this formula and put them higher, and DFT didn't calculate them, so one may still be lower."]}, "run_times": {"this_property": ["r²SCAN+rVV10 single point with electric field gradients (12 atoms, 144 k-points): 24 s on 4 vCPUs (AMD EPYC).", "r²SCAN+rVV10 single point (12 atoms, 144 k-points): 40 s on 4 vCPUs (AMD EPYC).", "Together these used 4.3 vCPU-minutes."]}}